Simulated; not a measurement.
{"material": "monolayer InSe on Re(10-10)", "family": "contacts to monolayer semiconductors", "design": {"channel": "InSe", "contact": "Re", "face": "(10-10)"}, "system": "monolayer InSe on Re(10-10)", "channel": "InSe", "contact": "Re", "contact_structure": "hcp", "contact_face": "(10-10)", "method": "One unstrained sheet on a slab of the contact, relaxed in r²SCAN+rVV10 by our DFT code, with 0.1 eV of Gaussian smearing, from a structure that the learned potential PET-MAD had chosen and relaxed. The free sheet's HSE06 band edges, with spin–orbit shifts from r²SCAN in VASP, are placed by the electrostatic potential at the sheet's innermost atoms. The values are the cells' weighted mean.", "check_against_measurements": {"summary": "Against published spectra of 18 monolayers on clean conductors (such as those of Bruix et al.), hole barriers were 0.20 eV off (root mean square, and 0.64 at worst), and the change from one channel to another 0.13 eV off, while three monolayer transistors' electron barriers (Xing et al. and Liu et al.) were 0.16 to 0.63 eV under the calculated ones. The change from one contact to another is much less sure: in those spectra it was 0.23 eV off, no better than predicting no change (0.20), and in devices, mostly of thicker flakes that were calculated as one sheet, it was 0.34 eV off against 0.42, a gain that rests on one laboratory's series, with only 5 of 14 large calculated changes measured at half their size or more. One more measured contact gave no result, as its relaxation didn't settle. A later comparison, with one spectrum each of MoSSe, WSSe, PtTe₂, phosphorene, arsenene and PbI₂ (such as that of Sakano et al.), was worse: their hole barriers were 0.38 eV off (0.73 for phosphorene), and a change of channel 0.41 eV, against 0.73 for predicting none. Beyond those, only the dichalcogenides of Mo and W, PtSe₂, InSe and GaSe were compared. The other properties, the metallic compounds and most of the other contacts weren't.", "properties": {"electron barrier": {"bar": "missed, with an error of 0.23 eV in a change of contact in spectra, against 0.20 for predicting no change, though it met the bar in devices and, over all the spectra, for a change of channel", "least_change_taken_as_resolved": "0.45 eV"}, "hole barrier": {"bar": "missed, with an error of 0.23 eV in a change of contact in spectra, against 0.20 for predicting no change, though it met the bar in devices and, over all the spectra, for a change of channel", "least_change_taken_as_resolved": "0.45 eV"}}, "failed": {"a barrier's change between two contacts, against spectra": "an error in a change of 0.23 eV, against a bar of 0.40 and 0.20 for predicting no change, though it beat that against devices"}}, "limits": "This is an ideal, clean and static contact to an undoped sheet, unlike a metal that is evaporated straight onto one. The free sheet's edges are moved rigidly, which leaves out the contact's screening of the gap and the mixing of their states. Barriers read from transistors can be far lower. Only pure Fe, Co and Ni have spin, and no charge density wave is looked for, though a contact's free top layer can relax into one. The sheet can shift one thin slab's work function by up to about 0.3 eV.", "caution": "Some of these results are doubtful; see the notes after them.", "definitions": "The electron barrier is the sheet's conduction edge less the Fermi level, and the hole barrier the Fermi level less its valence edge. The spacing is between the two facing planes of atoms. The work of separation parts the two without letting either relax.", "free_sheet": {"structure": "GaSe type", "lattice_A": [4.007, 4.007], "ionisation_energy_eV": 6.473, "electron_affinity_eV": 4.061}, "values": {"electron_barrier_eV": 1.025, "hole_barrier_eV": 1.387, "work_function_of_slab_underside_eV": 4.812, "vacuum_level_change_on_adding_sheet_eV": 0.335, "rigid_work_of_separation_J_per_m2": 3.772, "spacing_between_outer_planes_A": 1.906}, "cells": [{"contact_thickness": "8 planes", "contact_strains": [0.0232, -0.0294], "area_A2": 97.34, "weight": 0.5, "values": {"electron_barrier_eV": 1.022, "hole_barrier_eV": 1.39, "work_function_of_slab_underside_eV": 4.817, "vacuum_level_change_on_adding_sheet_eV": 0.329, "rigid_work_of_separation_J_per_m2": 3.807, "spacing_between_outer_planes_A": 1.903}, "largest_force_eV_per_A": 0.028, "structure_from_learned_potential": {"cell_A": [[0.0, 6.941, 0.0], [-14.025, -3.47, 0.0], [0.0, 0.0, 29.896]], "symbols": ["In", "In", "Se", "Se", "In", "In", "Se", "Se", "In", "In", "Se", "Se", "In", "In", "Se", "Se", "In", "In", "Se", "Se", "In", "In", "Se", "Se", "In", "In", "Se", "Se", "Re", "Re", "Re", "Re", "Re", "Re", "Re", "Re", "Re", "Re", "Re", "Re", "Re", "Re", "Re", "Re", "Re", "Re", "Re", "Re", "Re", "Re", "Re", "Re", "Re", "Re", "Re", "Re", "Re", "Re", "Re", "Re", "Re", "Re", "Re", "Re", "Re", "Re", "Re", "Re", "Re", "Re", "Re", "Re", "Re", "Re", "Re", "Re", "Re", "Re", "Re", "Re", "Re", "Re", "Re", "Re", "Re", "Re", "Re", "Re", "Re", "Re", "Re", "Re"], "positions_A": [[-25.515, 1.058, 20.048], [-25.356, 0.972, 17.131], [-25.395, 3.278, 21.517], [-26.474, 3.952, 16.439], [-21.318, 1.127, 21.066], [-20.294, 0.993, 18.434], [-21.753, 3.507, 22.152], [-20.928, 3.182, 16.764], [-23.371, 4.458, 20.238], [-23.359, 4.373, 17.353], [-23.601, 6.79, 21.471], [-22.644, 7.013, 17.293], [-17.502, 1.24, 21.772], [-17.59, 1.646, 18.975], [-17.469, 3.664, 22.896], [-17.486, 2.573, 16.165], [-19.5, 4.784, 21.54], [-19.027, 4.337, 18.783], [-19.665, 7.043, 22.892], [-19.262, 5.989, 16.46], [-13.607, 1.033, 20.954], [-14.826, 1.143, 18.445], [-13.251, 3.499, 21.827], [-14.076, 3.426, 17.269], [-15.562, 4.762, 21.366], [-16.153, 4.529, 18.593], [-15.296, 7.004, 22.76], [-15.635, 6.349, 16.418], [-1.792, 4.778, 14.742], [-3.481, 2.599, 14.776], [0.025, -0.027, 14.821], [-8.78, 3.077, 14.882], [-5.274, 0.42, 14.903], [-10.516, 0.85, 14.872], [-6.99, -1.732, 14.73], [-12.192, -1.347, 14.791], [-13.168, 1.108, 14.06], [-0.822, 2.336, 14.042], [-11.351, 3.231, 14.054], [-6.157, 2.834, 14.052], [-2.607, 0.248, 14.018], [-7.935, 0.703, 14.049], [-4.404, 4.984, 13.998], [-9.616, -1.506, 14.036], [-0.877, 5.856, 12.474], [-2.63, 3.687, 12.474], [-13.148, -2.386, 12.474], [-7.889, 4.121, 12.474], [-4.383, 1.518, 12.474], [-9.642, 1.952, 12.474], [-6.136, -0.651, 12.474], [-11.395, -0.217, 12.474], [-12.272, 2.169, 11.69], [0.0, 3.47, 11.69], [-10.519, -2.603, 11.69], [-5.259, 3.904, 11.69], [-1.753, 1.301, 11.69], [-7.012, 1.735, 11.69], [-3.506, -0.868, 11.69], [-8.766, -0.434, 11.69], [0.0, 6.941, 10.051], [-1.753, 4.772, 10.051], [-12.272, -1.301, 10.051], [-7.012, 5.205, 10.051], [-3.506, 2.603, 10.051], [-8.766, 3.036, 10.051], [-5.259, 0.434, 10.051], [-10.519, 0.868, 10.051], [-11.395, 3.253, 9.232], [-13.148, 1.084, 9.232], [-9.642, -1.518, 9.232], [-4.383, 4.988, 9.232], [-0.877, 2.386, 9.232], [-6.136, 2.82, 9.232], [-2.63, 0.217, 9.232], [-7.889, 0.651, 9.232], [-13.148, -2.386, 7.65], [-0.877, 5.856, 7.65], [-11.395, -0.217, 7.65], [-6.136, -0.651, 7.65], [-2.63, 3.687, 7.65], [-7.889, 4.121, 7.65], [-4.383, 1.518, 7.65], [-9.642, 1.952, 7.65], [-10.519, 4.338, 7.0], [-12.272, 2.169, 7.0], [-8.766, -0.434, 7.0], [-3.506, 6.073, 7.0], [0.0, 3.47, 7.0], [-5.259, 3.904, 7.0], [-1.753, 1.301, 7.0], [-7.012, 1.735, 7.0]]}, "structure_after_dft": {"cell_A": [[0.0, 6.941, 0.0], [-14.025, -3.47, 0.0], [0.0, 0.0, 29.896]], "symbols": ["In", "In", "Se", "Se", "In", "In", "Se", "Se", "In", "In", "Se", "Se", "In", "In", "Se", "Se", "In", "In", "Se", "Se", "In", "In", "Se", "Se", "In", "In", "Se", "Se", "Re", "Re", "Re", "Re", "Re", "Re", "Re", "Re", "Re", "Re", "Re", "Re", "Re", "Re", "Re", "Re", "Re", "Re", "Re", "Re", "Re", "Re", "Re", "Re", "Re", "Re", "Re", "Re", "Re", "Re", "Re", "Re", "Re", "Re", "Re", "Re", "Re", "Re", "Re", "Re", "Re", "Re", "Re", "Re", "Re", "Re", "Re", "Re", "Re", "Re", "Re", "Re", "Re", "Re", "Re", "Re", "Re", "Re", "Re", "Re", "Re", "Re", "Re", "Re"], "positions_A": [[-25.48, 1.101, 20.001], [-25.149, 1.04, 17.089], [-25.396, 3.273, 21.538], [-26.487, 4.018, 16.396], [-21.417, 1.182, 21.147], [-20.246, 1.005, 18.634], [-21.809, 3.553, 22.224], [-20.837, 3.122, 16.883], [-23.395, 4.476, 20.249], [-23.334, 4.271, 17.35], [-23.657, 6.795, 21.512], [-22.523, 6.925, 17.342], [-17.556, 1.243, 21.741], [-17.516, 1.414, 18.91], [-17.495, 3.658, 22.855], [-17.442, 2.642, 16.2], [-19.568, 4.783, 21.567], [-18.978, 4.314, 18.831], [-19.695, 7.044, 22.899], [-19.278, 5.993, 16.456], [-13.578, 1.022, 20.899], [-14.747, 1.148, 18.395], [-13.27, 3.511, 21.723], [-13.995, 3.492, 17.332], [-15.582, 4.757, 21.337], [-16.15, 4.545, 18.575], [-15.321, 7.01, 22.682], [-15.666, 6.323, 16.405], [-1.786, 4.802, 14.755], [-3.502, 2.618, 14.769], [0.028, 0.005, 14.816], [-8.83, 3.068, 14.929], [-5.283, 0.42, 14.887], [-10.48, 0.864, 14.833], [-7.017, -1.712, 14.741], [-12.181, -1.341, 14.779], [-13.173, 1.109, 14.031], [-0.85, 2.35, 14.021], [-11.382, 3.243, 14.008], [-6.18, 2.855, 14.035], [-2.632, 0.252, 13.998], [-7.918, 0.695, 13.999], [-4.387, 4.996, 13.989], [-9.61, -1.503, 14.008], [-0.877, 5.856, 12.462], [-2.63, 3.687, 12.462], [-13.148, -2.386, 12.462], [-7.889, 4.121, 12.462], [-4.383, 1.518, 12.462], [-9.642, 1.952, 12.462], [-6.136, -0.651, 12.462], [-11.395, -0.217, 12.462], [-12.272, 2.169, 11.677], [0.0, 3.47, 11.677], [-10.519, -2.603, 11.677], [-5.259, 3.904, 11.677], [-1.753, 1.301, 11.677], [-7.012, 1.735, 11.677], [-3.506, -0.868, 11.677], [-8.766, -0.434, 11.677], [0.0, 6.941, 10.052], [-1.753, 4.772, 10.052], [-12.272, -1.301, 10.052], [-7.012, 5.205, 10.052], [-3.506, 2.603, 10.052], [-8.766, 3.036, 10.052], [-5.259, 0.434, 10.052], [-10.519, 0.868, 10.052], [-11.395, 3.253, 9.271], [-13.148, 1.084, 9.271], [-9.642, -1.518, 9.271], [-4.383, 4.988, 9.271], [-0.877, 2.386, 9.271], [-6.136, 2.82, 9.271], [-2.63, 0.217, 9.271], [-7.889, 0.651, 9.271], [-13.148, -2.386, 7.67], [-0.877, 5.856, 7.67], [-11.395, -0.217, 7.67], [-6.136, -0.651, 7.67], [-2.63, 3.687, 7.67], [-7.889, 4.121, 7.67], [-4.383, 1.518, 7.67], [-9.642, 1.952, 7.67], [-10.519, 4.338, 7.005], [-12.272, 2.169, 7.005], [-8.766, -0.434, 7.005], [-3.506, 6.073, 7.005], [0.0, 3.47, 7.005], [-5.259, 3.904, 7.005], [-1.753, 1.301, 7.005], [-7.012, 1.735, 7.005]]}}, {"contact_thickness": "10 planes", "contact_strains": [0.0232, -0.0294], "area_A2": 97.34, "weight": 0.5, "values": {"electron_barrier_eV": 1.028, "hole_barrier_eV": 1.384, "work_function_of_slab_underside_eV": 4.808, "vacuum_level_change_on_adding_sheet_eV": 0.34, "rigid_work_of_separation_J_per_m2": 3.737, "spacing_between_outer_planes_A": 1.909}, "largest_force_eV_per_A": 0.021, "structure_from_learned_potential": {"cell_A": [[0.0, 6.941, 0.0], [-14.025, -3.47, 0.0], [0.0, 0.0, 32.305]], "symbols": ["In", "In", "Se", "Se", "In", "In", "Se", "Se", "In", "In", "Se", "Se", "In", "In", "Se", "Se", "In", "In", "Se", "Se", "In", "In", "Se", "Se", "In", "In", "Se", "Se", "Re", "Re", "Re", "Re", "Re", "Re", "Re", "Re", "Re", "Re", "Re", "Re", "Re", "Re", "Re", "Re", "Re", "Re", "Re", "Re", "Re", "Re", "Re", "Re", "Re", "Re", "Re", "Re", "Re", "Re", "Re", "Re", "Re", "Re", "Re", "Re", "Re", "Re", "Re", "Re", "Re", "Re", "Re", "Re", "Re", "Re", "Re", "Re", "Re", "Re", "Re", "Re", "Re", "Re", "Re", "Re", "Re", "Re", "Re", "Re", "Re", "Re", "Re", "Re", "Re", "Re", "Re", "Re", "Re", "Re", "Re", "Re", "Re", "Re", "Re", "Re", "Re", "Re", "Re", "Re"], "positions_A": [[-12.216, 0.75, 24.18], [-12.302, 1.22, 21.392], [-12.173, 3.181, 25.298], [-12.225, 2.137, 18.566], [-8.323, 0.557, 23.335], [-9.54, 0.714, 20.829], [-7.957, 3.022, 24.208], [-8.803, 3.005, 19.669], [-10.269, 4.286, 23.77], [-10.876, 4.094, 21.002], [-9.998, 6.53, 25.158], [-10.379, 5.913, 18.82], [-4.056, 0.507, 22.641], [-4.069, 0.436, 19.755], [-4.293, 2.843, 23.864], [-3.328, 3.072, 19.706], [-6.199, 4.049, 22.42], [-6.021, 3.968, 19.498], [-6.09, 6.264, 23.898], [-7.191, 6.987, 18.84], [-0.191, 0.827, 23.956], [0.277, 0.442, 21.187], [-0.353, 3.09, 25.305], [0.022, 2.079, 18.861], [-2.004, 4.113, 23.474], [-0.975, 4.012, 20.84], [-2.447, 6.494, 24.562], [-1.631, 6.197, 19.178], [-1.73, 4.776, 17.132], [-3.522, 2.644, 17.289], [-0.018, -0.017, 17.306], [-8.74, 3.011, 17.222], [-5.256, 0.418, 17.276], [-10.557, 0.872, 17.144], [-6.932, -1.779, 17.193], [-12.248, -1.306, 17.178], [-13.172, 1.077, 16.4], [-0.899, 2.398, 16.453], [-11.372, 3.284, 16.419], [-6.091, 2.798, 16.455], [-2.678, 0.27, 16.449], [-7.91, 0.676, 16.461], [-4.354, 5.0, 16.437], [-9.588, -1.57, 16.443], [-0.877, 5.856, 14.878], [-2.63, 3.687, 14.878], [-13.148, -2.386, 14.878], [-7.889, 4.121, 14.878], [-4.383, 1.518, 14.878], [-9.642, 1.952, 14.878], [-6.136, -0.651, 14.878], [-11.395, -0.217, 14.878], [-12.272, 2.169, 14.082], [0.0, 3.47, 14.082], [-10.519, -2.603, 14.082], [-5.259, 3.904, 14.082], [-1.753, 1.301, 14.082], [-7.012, 1.735, 14.082], [-3.506, -0.868, 14.082], [-8.766, -0.434, 14.082], [0.0, 6.941, 12.461], [-1.753, 4.772, 12.461], [-12.272, -1.301, 12.461], [-7.012, 5.205, 12.461], [-3.506, 2.603, 12.461], [-8.766, 3.036, 12.461], [-5.259, 0.434, 12.461], [-10.519, 0.868, 12.461], [-11.395, 3.253, 11.676], [-13.148, 1.084, 11.676], [-9.642, -1.518, 11.676], [-4.383, 4.988, 11.676], [-0.877, 2.386, 11.676], [-6.136, 2.82, 11.676], [-2.63, 0.217, 11.676], [-7.889, 0.651, 11.676], [-13.148, -2.386, 10.056], [-0.877, 5.856, 10.056], [-11.395, -0.217, 10.056], [-6.136, -0.651, 10.056], [-2.63, 3.687, 10.056], [-7.889, 4.121, 10.056], [-4.383, 1.518, 10.056], [-9.642, 1.952, 10.056], [-10.519, 4.338, 9.233], [-12.272, 2.169, 9.233], [-8.766, -0.434, 9.233], [-3.506, 6.073, 9.233], [0.0, 3.47, 9.233], [-5.259, 3.904, 9.233], [-1.753, 1.301, 9.233], [-7.012, 1.735, 9.233], [-12.272, -1.301, 7.65], [0.0, 6.941, 7.65], [-10.519, 0.868, 7.65], [-5.259, 0.434, 7.65], [-1.753, 4.772, 7.65], [-7.012, 5.205, 7.65], [-3.506, 2.603, 7.65], [-8.766, 3.036, 7.65], [-9.642, -1.518, 7.0], [-11.395, 3.253, 7.0], [-7.889, 0.651, 7.0], [-2.63, 0.217, 7.0], [-13.148, 1.084, 7.0], [-4.383, 4.988, 7.0], [-0.877, 2.386, 7.0], [-6.136, 2.82, 7.0]]}, "structure_after_dft": {"cell_A": [[0.0, 6.941, 0.0], [-14.025, -3.47, 0.0], [0.0, 0.0, 32.305]], "symbols": ["In", "In", "Se", "Se", "In", "In", "Se", "Se", "In", "In", "Se", "Se", "In", "In", "Se", "Se", "In", "In", "Se", "Se", "In", "In", "Se", "Se", "In", "In", "Se", "Se", "Re", "Re", "Re", "Re", "Re", "Re", "Re", "Re", "Re", "Re", "Re", "Re", "Re", "Re", "Re", "Re", "Re", "Re", "Re", "Re", "Re", "Re", "Re", "Re", "Re", "Re", "Re", "Re", "Re", "Re", "Re", "Re", "Re", "Re", "Re", "Re", "Re", "Re", "Re", "Re", "Re", "Re", "Re", "Re", "Re", "Re", "Re", "Re", "Re", "Re", "Re", "Re", "Re", "Re", "Re", "Re", "Re", "Re", "Re", "Re", "Re", "Re", "Re", "Re", "Re", "Re", "Re", "Re", "Re", "Re", "Re", "Re", "Re", "Re", "Re", "Re", "Re", "Re", "Re", "Re"], "positions_A": [[-12.291, 0.74, 24.135], [-12.259, 0.99, 21.315], [-12.231, 3.163, 25.244], [-12.176, 2.213, 18.598], [-8.316, 0.537, 23.291], [-9.487, 0.714, 20.788], [-8.007, 3.026, 24.116], [-8.725, 3.052, 19.717], [-10.317, 4.269, 23.731], [-10.885, 4.088, 20.967], [-10.053, 6.522, 25.079], [-10.406, 5.89, 18.804], [-4.11, 0.506, 22.644], [-4.054, 0.312, 19.745], [-4.368, 2.834, 23.897], [-3.254, 2.964, 19.737], [-6.193, 4.093, 22.394], [-5.849, 4.073, 19.481], [-6.114, 6.259, 23.943], [-7.199, 7.054, 18.792], [-0.28, 0.819, 23.965], [0.308, 0.41, 21.221], [-0.408, 3.08, 25.296], [0.008, 2.092, 18.858], [-2.127, 4.154, 23.541], [-0.969, 4.009, 21.016], [-2.517, 6.526, 24.618], [-1.543, 6.138, 19.296], [-1.758, 4.798, 17.133], [-3.56, 2.641, 17.307], [-0.022, -0.018, 17.287], [-8.74, 3.038, 17.202], [-5.222, 0.423, 17.227], [-10.553, 0.898, 17.149], [-6.928, -1.781, 17.176], [-12.269, -1.286, 17.165], [-13.153, 1.09, 16.386], [-0.916, 2.422, 16.432], [-11.396, 3.288, 16.393], [-6.116, 2.809, 16.405], [-2.657, 0.262, 16.397], [-7.905, 0.675, 16.425], [-4.348, 5.006, 16.401], [-9.614, -1.554, 16.417], [-0.877, 5.856, 14.861], [-2.63, 3.687, 14.861], [-13.148, -2.386, 14.861], [-7.889, 4.121, 14.861], [-4.383, 1.518, 14.861], [-9.642, 1.952, 14.861], [-6.136, -0.651, 14.861], [-11.395, -0.217, 14.861], [-12.272, 2.169, 14.069], [0.0, 3.47, 14.069], [-10.519, -2.603, 14.069], [-5.259, 3.904, 14.069], [-1.753, 1.301, 14.069], [-7.012, 1.735, 14.069], [-3.506, -0.868, 14.069], [-8.766, -0.434, 14.069], [0.0, 6.941, 12.465], [-1.753, 4.772, 12.465], [-12.272, -1.301, 12.465], [-7.012, 5.205, 12.465], [-3.506, 2.603, 12.465], [-8.766, 3.036, 12.465], [-5.259, 0.434, 12.465], [-10.519, 0.868, 12.465], [-11.395, 3.253, 11.676], [-13.148, 1.084, 11.676], [-9.642, -1.518, 11.676], [-4.383, 4.988, 11.676], [-0.877, 2.386, 11.676], [-6.136, 2.82, 11.676], [-2.63, 0.217, 11.676], [-7.889, 0.651, 11.676], [-13.148, -2.386, 10.059], [-0.877, 5.856, 10.059], [-11.395, -0.217, 10.059], [-6.136, -0.651, 10.059], [-2.63, 3.687, 10.059], [-7.889, 4.121, 10.059], [-4.383, 1.518, 10.059], [-9.642, 1.952, 10.059], [-10.519, 4.338, 9.278], [-12.272, 2.169, 9.278], [-8.766, -0.434, 9.278], [-3.506, 6.073, 9.278], [0.0, 3.47, 9.278], [-5.259, 3.904, 9.278], [-1.753, 1.301, 9.278], [-7.012, 1.735, 9.278], [-12.272, -1.301, 7.687], [0.0, 6.941, 7.687], [-10.519, 0.868, 7.687], [-5.259, 0.434, 7.687], [-1.753, 4.772, 7.687], [-7.012, 5.205, 7.687], [-3.506, 2.603, 7.687], [-8.766, 3.036, 7.687], [-9.642, -1.518, 7.013], [-11.395, 3.253, 7.013], [-7.889, 0.651, 7.013], [-2.63, 0.217, 7.013], [-13.148, 1.084, 7.013], [-4.383, 4.988, 7.013], [-0.877, 2.386, 7.013], [-6.136, 2.82, 7.013]]}}], "notes_on_the_results": {"notes": ["in the first cell, the atoms of the sheet's lowest plane lie from 1.39 to 2.53 Å over the contact's top plane, and the barriers are means over places that differ by up to 0.29 eV", "in the second cell, the atoms of the sheet's lowest plane lie from 1.39 to 2.53 Å over the contact's top plane, and the barriers are means over places that differ by up to 0.29 eV", "a bond in the sheet has changed by over 10%, so the barriers only say where the free sheet's edges would lie"]}, "run_times": ["starting structure from the learned potential PET-MAD, 2 runs (92 to 108 atoms): 124 to 137 s each on 16 vCPUs (AMD EPYC).", "r²SCAN+rVV10 relaxation in our DFT code (92 atoms): 1,109 s on 16 vCPUs (AMD EPYC).", "r²SCAN+rVV10 single point in our DFT code, 2 runs (92 to 108 atoms): 195 to 280 s each on 60 vCPUs (AMD EPYC).", "r²SCAN+rVV10 single points on the whole and its two parts in our DFT code (92 atoms): 408 s on 16 vCPUs (AMD EPYC).", "r²SCAN+rVV10 relaxation in our DFT code (108 atoms): 363 s on 60 vCPUs (AMD EPYC).", "r²SCAN+rVV10 single points on the whole and its two parts in our DFT code (108 atoms): 353 s on 60 vCPUs (AMD EPYC)."]}